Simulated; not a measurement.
{"formula": "Na2BeSnCl6", "space_group": "R3", "property": "relaxed structure and formation energy", "method": {"name": "r²SCAN+rVV10", "program": "dft"}, "notes": ["A learned potential took the relaxation's first steps, and DFT finished it. No distortion of lower symmetry was looked for, except any that an order of spins or orbitals brings, so the crystal may be unstable against one.", "The values with spin–orbit coupling rest on a further run, with no atom moved. All the others leave it out.", "The hull is built from a list of measured and predicted phases of these elements, in the same method. Most of those were relaxed by a learned potential and then loosely by DFT, which in a few left the potential's cell as it was.", "A label such as Na1 counts that element's sites, in the structure's order.", "The formation energy is relative to bcc Na, hcp Be, grey Sn and Cl₂ molecules.", "Our list of phases has no other structure of this formula, so none was compared.", "The gap of a halide in r²SCAN+rVV10 is typically 25 to 35% too narrow, by our tests."], "structure": {"cell": {"a": 6.632, "c": 19.976}, "sites": [["Na", "3a", 0, 0, 0], ["Na", "3a", 0, 0, 0.4955], ["Be", "3a", 0, 0, 0.2539], ["Sn", "3a", 0, 0, 0.8095], ["Cl", "9b", 0.0085, 0.6757, 0.4114], ["Cl", "9b", 0.0353, 0.3075, 0.254]], "relaxed_in": "r²SCAN+rVV10", "before_relaxation": {"source": "a calculated one from the Alexandria database", "space_group": "R3", "cell": {"a": 6.817, "c": 20.914}, "sites": [["Na", "3a", 0, 0, 0], ["Na", "3a", 0, 0, 0.4861], ["Be", "3a", 0, 0, 0.2417], ["Sn", "3a", 0, 0, 0.8002], ["Cl", "9b", 0.0155, 0.6818, 0.4043], ["Cl", "9b", 0.0183, 0.2931, 0.2418]]}}, "values": {"formation_energy_eV_per_atom": -1.675, "energy_above_hull_meV_per_atom": 71, "cohesive_energy_eV_per_atom": 3.42, "band_gap_eV": 4.34, "gap_is_direct": false, "least_direct_gap_eV": 4.41, "density_g_per_cm3": 2.53, "volume_Å3_per_atom": 25.36, "magnetic_order": "none", "formation_energy_with_spin_orbit_eV_per_atom": -1.672, "band_gap_with_spin_orbit_eV": 4.27, "least_direct_gap_with_spin_orbit_eV": 4.36, "dimensions_of_bonding": 3, "is_polar": true, "nearest_neighbours_Å": {"Be–Cl": 1.93, "Sn–Cl": 2.54, "Na–Cl": 2.75}, "neighbours": {"Na1": "6 Cl (3 at 2.75 and 3 at 2.99 Å) [NaCl₆ octahedron, angles 85 to 95°]", "Na2": "6 Cl (3 at 2.75 and 3 at 2.87 Å) [NaCl₆ octahedron, angles 84 to 99°]", "Be": "3 Cl at 1.93 Å [BeCl₃ trigonal plane]", "Sn": "3 Cl at 2.54 Å [SnCl₃ trigonal pyramid]", "Cl1": "1 Sn at 2.54 Å and 2 Na at 2.75 Å", "Cl2": "1 Be at 1.93 Å and 2 Na at 2.87 and 2.99 Å"}, "shortest_distances_of_other_pairs_Å": {"Na–Sn": 3.81}, "lowest_mixture_of_other_formulas": [{"formula": "Na2BeCl4", "space_group": "Pnma", "share_of_atoms": 0.7, "formation_energy_eV_per_atom": -1.972, "structure_is_from": "the Materials Project"}, {"formula": "SnCl2", "space_group": "Pnma", "share_of_atoms": 0.3, "formation_energy_eV_per_atom": -1.218, "structure_is_from": "the Materials Project"}], "energy_above_that_mixture_meV_per_atom": 71}, "notes_on_the_results": {"notes": ["Through its 6 Cl, each Na shares corners with 6 Na (Na–Cl–Na 122 to 131°), 3 Be and 3 Sn. Through its 3 Cl, Be shares corners with 6 Na. Through its 3 Cl, Sn shares corners with 6 Na.", "No moments survive from a start with parallel spins.", "The band gap is indirect, from a point near k = (0.02, 0.29, 1.41) to the zone-boundary point k = (0.5, 0, 0.5). The least direct gap lies at the zone-boundary point k = (0, 0, 1.5). Here k is in the reciprocal axes of the conventional cell."], "on_the_method": {"known_error": "On compounds with a large volume per atom in our tests, it missed measured formation enthalpies by 0.06 eV per atom and volumes by 1.7% on average. Its competing phases and elements may have used any of our builds. Put on one zero, their energies agreed within 0.13 meV per atom in nine of ten, but about one magnetic run in fifty ended in another state."}}, "run_times": {"relaxation_and_ground_state": ["The learned potential PET-MAD, first guess at the structure, which DFT may not use (10 atoms): 18 s on 4 vCPUs (AMD EPYC).", "r²SCAN+rVV10 single point, 3 runs (10 atoms): from 6 s (25 k-points) to 23 s (196 k-points) on 4 vCPUs (Intel Xeon), summing to 43 s.", "r²SCAN+rVV10 relaxation (10 atoms, 50 k-points, 7 steps): 14 s on 16 vCPUs (Intel Xeon).", "r²SCAN+rVV10 single point with band energies (10 atoms, 50 k-points, bands at 65 k-points): 11 s on 16 vCPUs (Intel Xeon).", "r²SCAN+rVV10 single point with band energies, 2 runs (10 atoms, 50 k-points): 15 s (bands at 30 k-points) and 26 s (bands at 47 k-points) on 4 vCPUs (Intel Xeon).", "r²SCAN+rVV10+SOC single point with band energies (10 atoms, 25 k-points, bands at 9 k-points): 6 s on 16 vCPUs (Intel Xeon).", "Together these used 15 vCPU-minutes."]}}